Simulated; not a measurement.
{"formula": "Cs2BaI4", "space_group": "C2/m", "property": "band gap", "method": {"name": "HSE06, without phonons or spin–orbit coupling, but for the values that name the coupling", "program": "dft"}, "notes": ["HSE06's band edges were sought on its k-mesh, at points where the ground state's bands lie at or near their edges, and where its own levels pointed to a narrower gap. So a place that symmetry doesn't fix is usually taken from those bands, and is only rough.", "The change that spin–orbit coupling makes to the gap is from HSE06 made self-consistent with it.", "Coordinates of k are in the reciprocal axes of the conventional cell."], "structure": {"cell": {"a": 14.627, "b": 5.153, "c": 10.377, "beta": 115.28}, "sites": [["Cs", "4i", 0.3488, 0, 0.3321], ["Ba", "2a", 0, 0, 0], ["I", "4i", 0.0711, 0, 0.3581], ["I", "4i", 0.3313, 0, 0.9329]], "relaxed_in": "r²SCAN+rVV10", "starting_structure": "a calculated one from the Alexandria database"}, "values": {"band_gap_eV": 4.26, "gap_type": "indirect", "valence_top_at": "Γ", "conduction_bottom_at": "zone-boundary point k = (1, 0, 0)", "least_direct_gap_eV": 4.56, "least_direct_gap_at": "near k = (0.86, 0, 0.11)", "band_gap_with_spin_orbit_eV": 4.02, "least_direct_gap_with_spin_orbit_eV": 4.35}, "ground_state": {"method": "r²SCAN+rVV10", "program": "dft", "energy_above_hull_meV_per_atom": 49, "band_gap_eV": 3.67, "band_gap_with_spin_orbit_eV": 3.45, "magnetic_order": "none"}, "notes_on_the_results": {"on_the_method": {"known_error": "In our tests on ten ionic halides to which it gave 4 to 6 eV, HSE06 was 1.1 to 2.6 eV narrower than the measured band gap."}}, "run_times": {"this_property": ["HSE06 single point with band energies, 2 runs (7 atoms): 8 s (24 k-points, bands at 5 k-points) and 12 s (15 k-points, bands at 2 k-points) on 16 vCPUs.", "HSE06+SOC single point with band energies (7 atoms, 15 k-points, bands at 2 k-points): 28 s on 16 vCPUs (AMD EPYC).", "Together these used 13 vCPU-minutes."]}}